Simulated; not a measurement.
{"material": "P4/nmm LaOCl(001) on P-6m2 WN(10-10)", "what": "A dielectric film's permittivity, and the inverse capacitance of its ideal interface, calculated in r²SCAN+rVV10", "check_against_measurements": "The interface capacitance from this method failed its check against measurements, so it is only an ideal, abrupt interface's and shouldn't be taken for a real device's. On six measured capacitors it did worse than guessing, being about 60 m²/F too low for two of amorphous Al₂O₃, for which sapphire stood in, and from 7 too low to 9 too high for the others. The permittivities were far better than guessing, but also missed the bars that were set beforehand: the static one through a few crystals with soft modes, and the electronic one narrowly.", "cell": {"method": "Both lattices are from r²SCAN+rVV10 in VASP, and the electrode is strained to fit the film. This is the pair's smallest fit, whose faces needn't be those that would grow. The learned potential PET-MAD, with D3's dispersion, relaxed 32 placings and chose the endings and how the two lie. r²SCAN+rVV10 in our DFT code then relaxed the stack to 0.01 eV/Å, within any symmetry that it nearly had, and with the electrode's last 3 Å held where that potential left it. The DFT runs have no spin. It wasn't searched for unstable modes, and nothing tests whether the two would react.", "film": {"bulk_lattice_lengths_A": [4.099, 4.099, 6.889], "atoms": 30, "thickness_between_outer_atoms_A": 32.8, "plane_at_the_interface_before_relaxing": "1 Cl"}, "electrode": {"bulk_lattice_lengths_A": [2.845, 2.845, 2.888], "atoms": 16, "thickness_between_outer_atoms_A": 7.9, "plane_at_the_interface_before_relaxing": "2 N", "strain_in_the_plane": "+1.9% and +0.4%"}, "shortest_distance_across": "3.33 Å, from the electrode's W to the film's Cl"}, "definitions": "The permittivity is along the film's normal. For a film of thickness t, 1/C per area is t/(ε ε₀) plus this one interface's inverse capacitance, and a capacitor's other interface adds its own. t counts from where the film would begin if all its atoms had the density of its middle, and each Å by which that plane is moved into the film adds 11.29/ε m²/F. A negative value only means that the film acts thinner than t. The added oxide thickness is the same quantity in Å of SiO₂. The electrode's imperfect screening is included. A small part of that, the Fermi level's rise within its bands, was worked out from its levels outside the program. Here t counts from 1.77 Å above the electrode's highest atom. Our DFT code's own output counts t from the input's dielectric_boundary, midway between the two sides, and lacks that small part, so it prints another value.", "with_relaxed_ions": {"method": "r²SCAN+rVV10, on 6×6 k-points with 0.15 eV of Gaussian smearing. A charged sheet over the film draws in 3×10¹² electrons per cm², and the values come from a straight line through the potential's change in the film. The ions relax in its field, at 0 K, with the film free along its normal and in shear but clamped in its plane. Constant forces cancel those that the first relaxation left.", "program": "Our DFT code (PAW, 500 eV)", "known_error": "The permittivity was a median of 4% from measurements at room temperature, on 39 crystals, but four of the five measured above 30 came out 18 to 110% too high. The inverse capacitance failed its check, and in trials on about 40 stacks a thicker film, a tighter relaxation or an electrode's finer k-mesh moved it by up to 0.8 m²/F, but for one that then fell into another structure.", "errors_from_the_lines_bend_and_any_leak_alone": {"permittivity": 0.03, "inverse_capacitance_m2_per_F": 0.06}, "static_permittivity": 10.5, "inverse_interface_capacitance_m2_per_F": 4.8, "added_oxide_thickness_A": 1.6}, "with_frozen_ions": {"method": "r²SCAN+rVV10, on 6×6 k-points with 0.15 eV of Gaussian smearing. A charged sheet over the film draws in 3×10¹² electrons per cm², and the values come from a straight line through the potential's change in the film. The ions are frozen.", "program": "Our DFT code (PAW, 500 eV)", "known_error": "The permittivity was 5% too high on average, against 36 measured crystals. This inverse capacitance wasn't compared with measurements. A k-mesh twice as fine moved it by up to 0.3 m²/F on ten electrodes. VASP repeated it within 0.5 on five of the six stacks that had a value in both codes.", "errors_from_the_lines_bend_and_any_leak_alone": {"permittivity": 0.002, "inverse_capacitance_m2_per_F": 0.03}, "electronic_permittivity": 3.95, "inverse_interface_capacitance_m2_per_F": 7.0, "added_oxide_thickness_A": 2.4}, "bulk_crystal": {"method": "The dielectric response of the film's bulk crystal in r²SCAN+rVV10, along the film's normal, at 0 K and in a fixed cell", "program": "our DFT code", "known_error": "Against measurements, the electronic value was 5% too high on average (41 crystals). The static one was a median of 5% off (43), but up to 60% too high where a mode is soft, and over three times too high in rutile.", "pressure_at_this_lattice_GPa": 0.2, "static_permittivity": 10.5, "electronic_permittivity": 3.95}, "structure": {"about": "As relaxed above. The first 30 atoms are the film's.", "cell_in_the_plane_A": [[4.099, 0.0], [0.0, 4.099]], "symbols": "Cl La O O La Cl Cl La O O La Cl Cl La O O La Cl Cl La O O La Cl Cl La O O La Cl W N W N W N W N W N W N W N W N", "positions_A": "2.04 0.00 49.36; -0.01 2.05 47.97; -0.01 0.00 46.75; 2.04 2.05 46.75; 2.04 0.00 45.54; -0.01 2.05 44.21; 2.04 0.00 42.40; -0.01 2.05 41.07; -0.01 0.00 39.85; 2.04 2.05 39.85; 2.04 0.00 38.64; -0.01 2.05 37.31; 2.04 0.00 35.50; -0.01 2.05 34.17; -0.01 0.00 32.95; 2.04 2.05 32.95; 2.04 0.00 31.74; -0.01 2.05 30.41; 2.04 0.00 28.60; -0.01 2.05 27.27; -0.01 0.00 26.05; 2.04 2.05 26.05; 2.04 0.00 24.84; -0.01 2.05 23.51; 2.04 0.00 21.69; 4.09 2.05 20.36; -0.01 0.00 19.15; 2.04 2.05 19.15; 2.04 0.00 17.94; 4.09 2.05 16.60; 1.02 3.08 6.00; 1.02 1.03 6.69; 2.04 0.00 8.32; 2.04 2.05 9.19; 1.06 3.12 10.85; 0.96 1.09 11.59; 2.04 0.00 13.20; 2.04 2.05 13.93; 3.07 1.03 6.00; 3.07 3.08 6.69; 4.09 2.05 8.32; 4.09 0.00 9.19; 3.02 0.98 10.85; 3.13 3.01 11.59; 4.09 2.05 13.26; 4.09 0.00 13.93"}, "run_times": ["structure search with the learned potential PET-MAD and D3 (46 atoms): 112 s on 16 vCPUs (AMD EPYC).", "r²SCAN+rVV10 relaxation of the stack in our DFT code (46 atoms): 103 s on 16 vCPUs (AMD EPYC).", "r²SCAN+rVV10 gating of the stack with frozen ions in our DFT code (46 atoms): 131 s on 16 vCPUs (AMD EPYC).", "r²SCAN+rVV10 gating of the stack with relaxed ions in our DFT code (46 atoms): 603 s on 16 vCPUs (AMD EPYC).", "r²SCAN+rVV10 dielectric response of the bulk crystal in our DFT code (6 atoms): 34 s on 16 vCPUs (AMD EPYC)."]}